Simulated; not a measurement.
{"material": "amorphous Ge₃₁As₁₈Se₂₇Te₂₄", "family": "selector and phase-change alloys", "design": {"base": "Te", "second": "Ge", "second_percent": 31, "third": "Se", "third_percent": 27, "fourth": "As", "fourth_percent": 18}, "nominal_atomic_percent": {"As": 18.0, "Ge": 31.0, "Se": 27.0, "Te": 24.0}, "method": "One cell of this glass, which learned potentials quenched from the melt and DFT then relaxed. One cell's values scatter about the glass's. The melts were cooled under a load, which was chosen to bring six trial glasses near their measured densities. So fast a quench leaves more disorder than a real glass has, and the composition may really crystallise or unmix. VASP then calculated the cells in r²SCAN+rVV10 at one k-point, without spin. A cell counts as relaxed if no force is over 0.15 eV/Å. A learned potential proposes how the ions follow a strain or a field, and directions in which it slides are pinned. That can leave one cell's modulus a fifth too high. The moduli are Voigt's averages, an upper bound. Neighbours are counted within 0.4 Å of the sum of their covalent radii but not across four-membered rings, and their means are over the atoms. The mean bond length averages each kind of bond's median. The formation energy is from the elements' crystals and molecules, whose runs had their own cutoff and k-meshes, with no correction. The electrons' responses are plain r²SCAN's. The spectrum is of independent electrons on a finer mesh, with the empty bands raised by HSE06's shift. Tauc's line is fitted where α is 100,000 to 400,000 per cm. The index is at 1550 nm, from that spectrum alone. The index leaves out the defects' absorption, below the Tauc gap or under 0.25 eV in r²SCAN. A nearly gapless cell's index can be a fifth from the others'.", "check_against_measurements": {"summary": "Against measurements on chalcogenide films and glasses, this method's mean error, and its root-mean-square error in a change, were: density 3% low and 4% (32 cases, and 1 with no value); Young's modulus 14% low and 20% (32 cases); index 7% high and 11% (18 cases); dielectric constant κ 4% high and 24% (8 cases, and 2 with no value); Tauc gap 22% low and 29% (27 cases). Over amorphous materials of all sorts, they were 1% high and 2% for 50 bond lengths, and 1% high and 13% for 53 coordination numbers. Between like materials the Tauc gap did no better than predicting no change. There were too few cases to judge dielectric constant κ. No formation energy or thermal conductivity was compared.", "properties": {"density": {"bar": "met", "least_change_taken_as_resolved": "10%"}, "Young's modulus": {"bar": "missed, with an error in a change of 20%, against a bar of 13% and 44% for predicting no change", "least_change_taken_as_resolved": "22%"}, "refractive index": {"bar": "missed, with an error in a change of 11%, against a bar of 3.5% and 22% for predicting no change", "least_change_taken_as_resolved": "13%"}, "mean bond length": {"bar": "missed, with an error in a change of 2.7% among films, against a bar of 2% and 22% for predicting no change", "least_change_taken_as_resolved": "4%"}, "mean coordination number": {"bar": "missed, with an error in a change of 13% (15% among films), against a bar of 10% and 69% for predicting no change", "least_change_taken_as_resolved": "17%"}}, "failed": {"Tauc gap, between like materials": "an error in a change of 29%, against a bar of 9% and 24% for predicting no change"}}, "atoms_in_the_cell": {"As": 18, "Ge": 31, "Se": 27, "Te": 24}, "density_g_per_cm3": 4.834, "youngs_modulus_gpa": 26.306, "mean_coordination": 2.78, "mean_bond_length_angstrom": 2.507, "formation_energy_ev_per_atom": -0.044, "bulk_modulus_gpa": 18.712, "shear_modulus_gpa": 10.392, "failures": [], "structure_from_the_learned_potential": {"cubic_cell_side_angstrom": 14.4, "positions_angstrom": {"As": [[5.527, 1.787, 5.891], [5.1, 2.887, 3.295], [2.598, 3.161, 11.239], [5.311, 3.883, 7.224], [10.928, 0.207, 5.442], [4.245, 8.852, 9.254], [3.164, 1.941, 9.16], [9.407, 9.8, 10.364], [1.524, 1.063, 12.083], [9.111, 5.563, 0.621], [7.134, 8.855, 2.697], [2.846, 3.934, 7.681], [1.867, 2.934, 5.66], [13.84, 1.04, 10.704], [3.219, 0.874, 5.437], [0.102, 1.772, 6.969], [8.227, 0.345, 7.96], [5.491, 8.054, 5.445]], "Ge": [[5.677, 3.504, 0.985], [3.156, 11.087, 0.218], [1.316, 12.039, 6.719], [7.378, 7.098, 8.948], [11.579, 3.178, 8.336], [12.521, 7.558, 11.187], [5.547, 13.319, 12.86], [8.443, 11.593, 11.723], [8.802, 11.794, 14.139], [0.376, 8.343, 8.018], [10.187, 10.693, 5.214], [4.789, 9.198, 1.911], [5.377, 5.565, 5.358], [1.063, 0.607, 8.926], [11.268, 13.827, 12.395], [3.598, 8.695, 6.865], [13.953, 9.568, 4.473], [8.482, 12.468, 7.04], [12.948, 2.411, 14.229], [0.844, 8.076, 0.553], [1.91, 8.542, 9.934], [1.949, 10.529, 3.423], [12.9, 5.855, 1.652], [7.044, 4.316, 12.017], [7.328, 8.636, 7.004], [4.954, 2.671, 12.051], [0.315, 7.904, 12.409], [7.206, 6.435, 2.07], [11.841, 2.237, 2.025], [12.531, 2.049, 5.427], [9.894, 4.34, 9.739]], "Se": [[4.328, 1.978, 14.264], [3.291, 10.917, 5.891], [13.312, 13.159, 11.399], [13.69, 4.705, 14.101], [1.853, 12.742, 8.909], [3.2, 12.955, 13.229], [1.0, 10.053, 11.45], [7.379, 5.088, 4.081], [1.751, 7.247, 6.408], [11.508, 4.073, 6.096], [10.664, 11.544, 7.396], [5.583, 0.529, 11.13], [8.86, 5.545, 7.97], [2.935, 8.263, 3.086], [4.355, 11.561, 2.255], [0.884, 10.598, 0.739], [11.062, 12.536, 14.391], [11.228, 1.851, 12.658], [9.327, 13.665, 10.989], [1.736, 6.474, 11.053], [0.547, 1.162, 14.299], [14.335, 5.82, 3.573], [13.762, 2.274, 3.388], [4.316, 9.144, 13.947], [8.333, 2.769, 10.551], [6.102, 11.435, 11.54], [13.927, 10.376, 6.923]], "Te": [[11.463, 0.59, 8.296], [7.155, 13.684, 0.493], [5.614, 14.375, 7.749], [10.672, 4.708, 2.59], [8.186, 12.174, 4.452], [7.809, 7.955, 11.319], [4.901, 6.312, 9.356], [8.651, 1.54, 5.663], [10.163, 0.493, 2.696], [11.368, 9.714, 12.064], [5.239, 5.977, 0.374], [9.469, 8.209, 5.557], [8.128, 3.156, 0.004], [3.39, 0.964, 2.827], [12.715, 7.239, 4.936], [12.048, 11.138, 3.534], [0.397, 13.667, 5.003], [12.54, 8.264, 0.955], [14.082, 3.768, 8.807], [11.166, 5.351, 11.789], [6.725, 10.895, 8.123], [12.475, 7.312, 8.564], [8.611, 9.297, 0.552], [3.504, 4.921, 3.659]]}}, "structure_relaxed_by_dft": {"cubic_cell_side_angstrom": 14.456, "positions_angstrom": {"As": [[5.551, 1.968, 5.997], [5.084, 2.848, 3.386], [2.593, 3.151, 11.403], [5.318, 4.021, 7.353], [11.019, 0.249, 5.494], [4.201, 9.025, 9.245], [3.141, 1.974, 9.287], [9.515, 9.908, 10.381], [1.545, 1.006, 12.174], [9.101, 5.566, 0.636], [7.18, 8.847, 2.625], [2.852, 4.053, 7.886], [1.9, 3.121, 5.821], [13.921, 1.039, 10.788], [3.233, 1.055, 5.672], [0.102, 1.903, 7.037], [8.383, 0.385, 8.035], [5.486, 8.124, 5.419]], "Ge": [[5.653, 3.427, 1.045], [3.137, 11.024, 0.119], [1.314, 12.117, 6.681], [7.403, 7.181, 8.918], [11.57, 3.189, 8.364], [12.556, 7.548, 11.267], [5.563, 13.297, 12.926], [8.504, 11.657, 11.771], [8.868, 11.809, 14.192], [0.372, 8.442, 8.023], [10.192, 10.759, 5.093], [4.789, 9.136, 1.869], [5.386, 5.655, 5.434], [1.048, 0.631, 8.953], [11.335, 13.841, 12.457], [3.603, 8.773, 6.856], [14.006, 9.619, 4.394], [8.532, 12.563, 7.022], [13.032, 2.344, 14.309], [0.912, 8.058, 0.564], [1.879, 8.604, 9.946], [1.983, 10.606, 3.381], [13.026, 5.807, 1.612], [7.042, 4.278, 12.112], [7.367, 8.692, 6.958], [4.971, 2.597, 12.149], [0.323, 7.89, 12.474], [7.244, 6.393, 2.142], [11.898, 2.187, 2.029], [12.59, 2.148, 5.455], [9.862, 4.34, 9.767]], "Se": [[4.408, 1.823, 14.358], [3.289, 10.983, 5.855], [13.362, 13.185, 11.397], [13.896, 4.596, 14.18], [1.85, 12.816, 8.874], [3.203, 12.917, 13.2], [0.925, 10.077, 11.49], [7.394, 5.091, 4.177], [1.759, 7.309, 6.423], [11.523, 4.153, 6.139], [10.68, 11.518, 7.307], [5.604, 0.446, 11.182], [8.893, 5.595, 7.982], [2.924, 8.28, 3.111], [4.394, 11.52, 2.126], [0.851, 10.574, 0.678], [11.124, 12.579, 0.022], [11.284, 1.811, 12.739], [9.381, 13.747, 11.059], [1.684, 6.484, 10.961], [0.524, 1.0, 14.369], [14.375, 5.856, 3.611], [13.813, 2.341, 3.407], [4.255, 9.025, 13.957], [8.279, 2.773, 10.567], [6.153, 11.407, 11.641], [13.975, 10.458, 6.887]], "Te": [[11.602, 0.58, 8.307], [7.204, 13.7, 0.486], [5.742, 0.285, 7.996], [10.78, 4.72, 2.534], [8.185, 12.292, 4.415], [7.91, 8.053, 11.271], [4.904, 6.492, 9.453], [8.728, 1.493, 5.677], [10.235, 0.435, 2.713], [11.376, 9.679, 12.214], [5.278, 5.929, 0.459], [9.465, 8.258, 5.399], [8.118, 3.124, 0.07], [3.287, 0.952, 3.062], [12.708, 7.328, 4.867], [12.105, 11.232, 3.477], [0.467, 13.726, 4.951], [12.609, 8.199, 0.879], [14.073, 3.83, 8.862], [11.136, 5.357, 11.816], [6.774, 10.954, 8.091], [12.515, 7.434, 8.605], [8.685, 9.244, 0.466], [3.53, 4.925, 3.721]]}}, "run_times": ["melt and quench on a learned NEP in LAMMPS, and an anneal on PET-MAD-S 1.6, 6 runs (100 atoms): 988 to 1,171 s each on 4 vCPUs (AMD EPYC).", "r²SCAN+rVV10 relaxation in VASP, 6 runs (100 atoms): 268 to 1,312 s each on 16 vCPUs (AMD EPYC, Intel Xeon).", "r²SCAN response to a field in VASP, 4 runs (100 atoms): 1,253 to 4,115 s each on 16 vCPUs (AMD EPYC, Intel Xeon).", "r²SCAN+rVV10 force constants in VASP, 4 runs (100 atoms): 514 to 703 s each on 16 vCPUs (AMD EPYC, Intel Xeon).", "r²SCAN+rVV10 elastic constants in VASP, 6 runs (100 atoms): 662 to 1,943 s each on 16 vCPUs (AMD EPYC, Intel Xeon).", "HSE06 levels in VASP, 4 runs (100 atoms): 141 to 266 s each on 16 vCPUs (AMD EPYC, Intel Xeon).", "r²SCAN optical spectrum in VASP, 4 runs (100 atoms): 523 to 840 s each on 16 vCPUs (AMD EPYC)."]}